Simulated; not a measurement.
{"formula": "AgAlS2", "space_group": "I-42d", "property": "the band gap as a Kohn–Sham gap plus an explicit derivative discontinuity", "method": {"name": "the GLLB-SC potential, starting from the crystal as relaxed in r²SCAN", "program": "GPAW 26.7.0", "run_in": "GLLB-SC", "in_general": "Kuisma and colleagues' potential (2010) models exact exchange, and jumps when an electron is added. It runs self-consistently on the ground state's structure, in any antiferromagnetic order, without spin–orbit coupling. Against measured gaps (Tran and Blaha's list, 2017), at measured cells, ours err by 0.35 eV without bias for 29 common s–p semiconductors. They average 0.8 eV too high for 19 wide-gap insulators, and 0.9 too low for four copper(I) compounds. GPAW gives the levels and the discontinuity, and our own scripts find the band edges. Any check in JDFTx uses pseudopotentials from an atomic solver of our own, since it can't read GPAW's files."}, "values": {"band_gap_in_GLLB-SC_in_eV": 3.76, "excess_of_the_least_direct_gap_over_the_band_gap_in_GLLB-SC_in_eV": 0}, "structure": {"cell": {"a": 5.732, "c": 10.34}, "sites": [["Ag", "4a", 0, 0, 0], ["Al", "4b", 0, 0, 0.5], ["S", "8d", 0.2953, 0.25, 0.125]], "relaxed_in": "r²SCAN", "starting_structure": "a measured one from the Crystallography Open Database"}, "notes_on_the_results": {"notes": ["Band gap in GLLB-SC, by GPAW, on the structure that r²SCAN gave: 3.76 eV, direct, at Γ.", "The Kohn–Sham levels lie 2.59 eV apart, and the derivative discontinuity raises the empty ones by 1.17 eV.", "Band gap in r²SCAN itself, by our DFT code in the ground state: 2.50 eV, indirect, from a point near k = (0.57, 0, 0) to Γ. Here k is in the reciprocal axes of the conventional cell."]}, "run_times": {"this_calculation": ["GPAW, GLLB-SC ground state and band-edge search (8 atoms, 75 k-points): 86 s on 16 vCPUs (AMD EPYC)."]}}